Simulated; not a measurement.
{"formula": "Co5Pd", "space_group": "C2/m", "property": "magnetic ground state among collinear orders", "method": {"name": "r²SCAN", "program": "dft", "known_error": "On metals of V to Ni other than oxides and halides in our tests, it told rightly whether a magnet has a net moment or is an antiferromagnet in 82 of 96, made strong magnets' net moments 14% too large on average, and gave moments to 13 of 22 that have no magnetic order. Its competing phases and elements may have used any of our builds. Put on one zero, their energies agreed within 0.13 meV per atom in nine of ten, but about one magnetic run in fifty ended in another state."}, "notes": ["The moments are spins alone, and a site's is that within a sphere whose radius is about 0.4 of its atom's shortest bond.", "A label such as Co1 counts that element's sites, in the structure's order.", "Moments that are too large can reverse the polarisation's sign, as they do in iron.", "r²SCAN puts the magnetic metals Cr, Fe and Co too low in energy beside many of their compounds, so one that has been made can seem unstable, most of all where that element is among its competing phases.", "In our tests r²SCAN made most magnetic metals' net moments too large, a few by over half. A weak moment can be several times too large, and even a large one may not be real."], "caution": "Some of these results are doubtful; see the notes after them.", "values": {"magnetic_order": "ferromagnetic", "kind_of_order_is_decided_in_this_method": true, "net_moment_μB_per_formula_unit": 9.67, "magnetisation_T": 1.62, "site_moments_μB": {"Co1": 1.96, "Co2": 1.98, "Co3": 2.05, "Pd": 0.28}, "spin_polarisation_at_fermi_level_percent": -67, "list_of_orders": [{"order": "parallel spins", "energy_meV_per_magnetic_atom": 0}, {"order": "spins opposed in none of the Co2–Co2 pairs at 2.42 Å, none of the Co1–Co3 pairs at 2.46 Å, none of the Co1–Co2 pairs at 2.49 Å and all of the Co3–Co3 pairs at 2.71 Å", "energy_meV_per_magnetic_atom": 50}, {"order": "spins opposed in none of the Co2–Co2 pairs at 2.42 Å, half of the Co1–Co3 pairs at 2.46 Å, none of the Co1–Co2 pairs at 2.49 Å and all of the Co3–Co3 pairs at 2.71 Å", "energy_meV_per_magnetic_atom": 160}, {"order": "spins opposed in all of the Co2–Co2 pairs at 2.42 Å, none of the Co1–Co3 pairs at 2.46 Å, none of the Co1–Co2 pairs at 2.49 Å and none of the Co3–Co3 pairs at 2.71 Å", "energy_meV_per_magnetic_atom": 216}]}, "structure": {"cell": {"a": 8.41, "b": 2.547, "c": 7.155, "beta": 114.87}, "sites": [["Co", "2a", 0, 0, 0], ["Co", "4i", 0.3307, 0, 0.1548], ["Co", "4i", 0.3356, 0, 0.6825], ["Pd", "2c", 0, 0, 0.5]], "relaxed_in": "r²SCAN", "starting_structure": "a calculated one from the Alexandria database"}, "ground_state": {"method": "r²SCAN", "program": "dft", "energy_above_hull_meV_per_atom": 68}, "notes_on_the_results": {"notes": ["By their coarse meshes of k-points, the list's energies can be several meV off.", "The polarisation is averaged over about 0.1 eV, and is negative since it favours the minority spin.", "This is the lowest state found from 28 collinear starts. The list's distances and energies, per Co, are from rougher runs with fewer k-points, on the structure relaxed from parallel spins. With the two compared states relaxed and with the full k-points, the best other state lies 45 meV per Co higher. The list leaves out further states, from +170 up."]}}